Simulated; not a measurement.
{"formula": "ScTa(PO4)2(SO4)", "space_group": "Cc", "property": "elastic stiffness", "method": {"name": "r²SCAN, from the stresses under small strains with the atoms relaxed, at 0 K", "program": "dft", "known_error": "In our tests of r²SCAN on semiconductors and insulators without moments, the bulk modulus was typically 6% from the measured one (167 crystals), and the shear modulus 4%, mostly too high (57)."}, "notes": ["The values leave out spin–orbit coupling.", "The remaining notes are on the crystal's structure and ground state.", "In a wide-gap oxide of Ti, V, Nb, Ta, Mo or W, the gap in r²SCAN is typically 0 to 15% below the measured edge of absorption, by our tests."], "caution": "Some of these results are doubtful; see the notes after them.", "structure": {"cell": {"a": 15.18, "b": 8.751, "c": 9.067, "beta": 124.71}, "sites": [["Sc", "4a", -0.0054, 0.2489, -0.0081], ["Ta", "4a", 0.2143, 0.2593, 0.6401], ["P", "4a", 0.1087, 0.4689, 0.8177], ["P", "4a", 0.4621, 0.3881, 0.8112], ["S", "4a", 0.2474, 0.0949, 0.3266], ["O", "4a", 0.0345, 0.4352, 0.1575], ["O", "4a", 0.0551, 0.3591, 0.8687], ["O", "4a", 0.067, 0.1875, 0.4737], ["O", "4a", 0.1511, 0.1647, 0.1777], ["O", "4a", 0.1889, 0.4257, 0.4818], ["O", "4a", 0.1835, 0.3763, 0.7812], ["O", "4a", 0.256, 0.1181, 0.4972], ["O", "4a", 0.2424, 0.0745, 0.7995], ["O", "4a", 0.3404, 0.1532, 0.3374], ["O", "4a", 0.3662, 0.3038, 0.7968], ["O", "4a", 0.4594, 0.4455, 0.3478], ["O", "4a", 0.453, 0.3607, 0.6402]], "relaxed_in": "r²SCAN", "starting_structure": "a calculated one from the Materials Project"}, "values": {"bulk_modulus_GPa": null, "shear_modulus_GPa": null, "young_modulus_GPa": null, "poisson_ratio": null, "elastically_stable": null, "elastic_constants_GPa": null, "density_g_per_cm3": 3.43}, "ground_state": {"method": "r²SCAN", "program": "dft", "energy_above_hull_meV_per_atom": 17, "magnetic_order": "none"}, "notes_on_the_results": {"notes": ["A strain of about 1% moves atoms by up to 0.18 Å, too far for the stresses to be taken as linear in it, so there are no reliable elastic constants. The crystal is very soft along that motion, or unstable. Atoms of the site O4, counting that element's sites in the structure's order, move furthest, one of them roughly along [1−10], under the strain ε₅ = +1.5%, ε₆ = −1.5% (x along a and y in the plane of a and b).", "A linear fit to the stresses all the same gives, in GPa, C₁₁ = 130, C₁₂ = 46.3, C₁₃ = 46.2, C₂₂ = 145, C₂₃ = 51.9, C₃₃ = 49.3, C₄₄ = 49.7, C₅₅ = 54.4, C₆₆ = 39.4, C₁₅ = −11.5, C₂₅ = −29.0, C₃₅ = −21.4, C₄₆ = −19.0 (atoms relaxed under strains of about 1%, x along a and y in the plane of a and b). Hill's mean of those gives a bulk modulus of 54.5 GPa and a shear modulus of 32.6 GPa. These numbers may be far off, and don't count as results."]}, "run_times": {"this_property": ["r²SCAN relaxation in a fixed cell for the elastic constants, 8 runs (34 atoms, 48 k-points): from 52 s (8 steps) to 2.1 min (10 steps) on 16 vCPUs, summing to 12 min."]}}